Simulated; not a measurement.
{"formula": "Y4AgAl", "space_group": "P4/mmm", "property": "a calculation that gave no result", "of": {"calculation": "magnetocrystalline anisotropy", "settings": {"functional": "r2SCAN", "self-consistent": false}}, "method": {"name": "magnetocrystalline anisotropy, for the crystal as relaxed in r²SCAN", "program": "dft"}, "notes": ["The remaining notes are on the crystal's structure and ground state.", "r²SCAN can give a metal moments that are too large, or that the real one lacks, and can choose the wrong order."], "caution": "The crystal's structure or ground state is in some doubt; see the notes after the results.", "structure": {"cell": {"a": 3.651, "c": 12.145}, "sites": [["Y", "2g", 0, 0, 0.3523], ["Y", "2h", 0.5, 0.5, 0.1483], ["Ag", "1a", 0, 0, 0], ["Al", "1d", 0.5, 0.5, 0.5]], "relaxed_in": "r²SCAN", "starting_structure": "a calculated one from the Alexandria database"}, "ground_state": {"method": "r²SCAN", "program": "dft", "energy_above_hull_meV_per_atom": 36, "magnetic_order": "antiferromagnetic", "kind_of_order_is_decided_in_this_method": false}, "notes_on_the_results": {"notes": ["The anisotropy is not settled, since the spins' response to spin–orbit coupling could not be solved.", "The remaining notes are on the crystal's structure and ground state.", "The magnetic order is undecided, since the lowest states are too close to rank with confidence."]}, "run_times": {"this_calculation": ["r²SCAN single point with force-theorem magnetic anisotropy, stopped by an error (12 atoms, 162 k-points, spin-polarised): 39 s on 16 vCPUs (AMD EPYC)."]}}